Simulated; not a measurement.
{"formula": "CaRu6P4", "space_group": "P-6m2", "property": "Mössbauer parameters", "of": {"nucleus": "99Ru"}, "method": {"name": "r²SCAN", "program": "dft", "known_error": "In our tests its isomer shifts missed 11 measured ones by 0.06 mm/s on average, of a range of 1.9."}, "notes": ["The parameters are for atoms at rest. Velocities are for the γ ray of 89.4 keV. The coupling is eQVzz, for the excited level's tabulated quadrupole moment Q of +231 mb (Stone, IAEA, INDC(NDS)-0833, 2021). A site's number counts its element's sites in the structure's order.", "The isomer shift is against Ru metal, from the density at the nucleus by a straight line that is fitted to the measured shifts of 11 sites. Four of those are complex ions, which we calculated in salts of our own choice. We haven't compared this nucleus's calculated couplings with measured ones."], "structure": {"cell": {"a": 6.951, "c": 3.659}, "sites": [["Ca", "1a", 0, 0, 0], ["Ru", "3j", 0.5369, 0.4631, 0], ["Ru", "3k", 0.2006, 0.7994, 0.5], ["P", "1c", "1/3", "2/3", 0], ["P", "3k", 0.812, 0.188, 0.5]], "relaxed_in": "r²SCAN", "starting_structure": "a calculated one, made by putting other elements into a structure from the Materials Project or the Crystallography Open Database and relaxing it with the learned potential PET-OMat"}, "values": {"sites": {"Ru1": {"isomer_shift_mm_per_s": -0.44, "quadrupole_coupling_mm_per_s": -0.55, "Vzz_1e21_V_per_m2": -7.14, "asymmetry": 0.42, "Vzz_axis": "at right angles to c (towards a neighbouring P)"}, "Ru2": {"isomer_shift_mm_per_s": -0.45, "quadrupole_coupling_mm_per_s": -0.36, "Vzz_1e21_V_per_m2": -4.64, "asymmetry": 0.04, "Vzz_axis": "at right angles to c"}}, "mean_isomer_shift_mm_per_s": -0.45}, "ground_state": {"method": "r²SCAN", "program": "dft", "energy_above_hull_meV_per_atom": 22, "magnetic_order": "none"}, "notes_on_the_results": {"notes": ["By Löwdin's projections, Ru1's d orbitals hold 7.39 electrons, and dxy + dx²−y² − (dxz + dyz)/2 − dz² is −0.03, with z along the axis of Vzz; Ru2's d orbitals hold 7.48 electrons, and dxy + dx²−y² − (dxz + dyz)/2 − dz² is +0.08, with z along the axis of Vzz. These counts move charge from anions to cations, so they compare only between sites with like neighbours, and to about 0.03 electron. A positive imbalance makes Vzz more positive, but uneven p orbitals, which aren't counted, often outweigh it."]}, "run_times": {"this_property": ["r²SCAN single point with electric field gradients, 2 runs (11 atoms): 25 s (686 k-points) and 33 s (1,377 k-points) on 4 vCPUs (AMD EPYC).", "r²SCAN single point (11 atoms, 686 k-points): 31 s on 4 vCPUs (AMD EPYC).", "Together these used 5.9 vCPU-minutes."]}}